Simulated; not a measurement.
{"material": "GaN with Li on 4.17% of the cation sites and P on 4.17% of the cation sites, stress-free", "series": ["GaN with 2 Li on cation sites and 2 X on cation sites, in a cell of 48 formula units, stress-free: the element X changes", "GaN with n Li on cation sites and n P on cation sites, in a cell of 48 formula units, stress-free: the number n changes"], "method": "Plane-wave PAW DFT in our DFT code, with static nuclei, in a neutral periodic cell of 48 formula units, Ga44Li2P2N48. Structures were searched with the learned potential PET-MAD, which also proposed the steps, and relaxed on r²SCAN+rVV10's forces at the k-point (¼, ¼, ¼). Values in r²SCAN, PBEsol and LDA are each relaxed again in that functional, on its own lattice, and HSE06's are single points on the r²SCAN+rVV10 structures. Energies, gaps and charges are taken on four k-points that include Γ, after a search for lower electronic states, which also tries spin in the main method, and in the others if the gap is narrow. A gap is between the last filled and the first empty level there, a defect's included. The smooth cutoff is centred at 570 eV, or 510 eV in HSE06. The cell's size and c/a are free, and it keeps its hexagonal or cubic shape. The cations are in one fixed quasi-random arrangement. Coordinations are Hoppe's effective ones, with their weighted bond lengths. The layered structure is the wurtzite's own cell, relaxed with each column's mean buckling held at zero, so it needn't be a minimum. Rock salt and zinc blende have a quasi-random arrangement of their own. Two cells' levels are lined up by the mean electrostatic potential at their N atoms. There is no vibrational, surface or interface energy.", "known_errors": ["The checks against measurements give mean differences, for r²SCAN+rVV10 unless another method is named. Our marks were set beforehand. A value's is in brackets, and changes between compositions or stresses have to be within 50% of their size, with 80% going the right way.", "The lattice constant a, against AlScN and GaScN films: 0.8% off on 13 values (mark 1%); the changes are 31% off; 9 of 9 go the right way. This met our marks.", "The ratio c/a, against AlScN, AlBN, GaScN and ZnMgO films: 0.9% off on 20 values (mark 1.5%); the changes are 33% off; 12 of 12 go the right way. This met our marks.", "The HSE06 gap, against AlScN, AlBN, AlYN and ZnMgO films: 12% off on 13 values (mark 10%); the changes are 39% off; 7 of 8 go the right way. This missed our marks.", "The dopant's share past which rock salt is lower than wurtzite, against where it first appears in films: 33% off on 4 values (mark 25%). This missed our marks. It's 49% against 35 to 40% in AlScN, 37% against 58% in ZnMgO, and 19% against 30% in AlCrN.", "Other dopants weren't checked, nor the effects of vacancies or strain.", "VASP's r²SCAN+rVV10 differs by 1% on 7 energies (of 339 meV per formula unit on average).", "In undoped crystals, on 33 energies (of 350 meV per formula unit on average), the differences from the RPA are 3% for r²SCAN+rVV10, 5% for r²SCAN, 9% for PBEsol, 6% for LDA and 4% for HSE06.", "A doped cell's stress-free phases are searched twice, the second time harder. So a lower form may remain.", "Another quasi-random arrangement of the dopants changed 36 energies between phases by 5% on average, and 27 meV per formula unit at most."], "energy_over_the_wurtzite_phase_meV_per_formula_unit": {"layered hexagonal (held flat)": {"r²SCAN+rVV10": 457.8, "r²SCAN": 461.3, "PBEsol": 434.5, "LDA": 449.3, "HSE06": 460.2, "methods_agree_on_the_sign": "yes"}, "rock salt": {"r²SCAN+rVV10": 818.6, "r²SCAN": 869.3, "PBEsol": 775.2, "LDA": 792.3, "HSE06": 877.7, "methods_agree_on_the_sign": "yes"}, "zinc blende": {"r²SCAN+rVV10": 37.8, "r²SCAN": 38.4, "PBEsol": 34.6, "LDA": 34.7, "HSE06": 43.9, "methods_agree_on_the_sign": "yes"}}, "lowest_of_these": {"r²SCAN+rVV10": "wurtzite", "r²SCAN": "wurtzite", "PBEsol": "wurtzite", "LDA": "wurtzite", "HSE06": "wurtzite"}, "changes": {"from": "GaN, stress-free", "the layered hexagonal (held flat) phase's energy over the wurtzite phase's, in meV per formula unit": {"r²SCAN+rVV10": -32.4, "r²SCAN": -34.1, "PBEsol": -33.6, "LDA": -37.7, "HSE06": -29.5, "methods_agree_on_the_sign": "yes"}, "the rock salt phase's energy over the wurtzite phase's, in meV per formula unit": {"r²SCAN+rVV10": -72.7, "r²SCAN": -77.8, "PBEsol": -85.3, "LDA": -88.3, "HSE06": -77.4, "methods_agree_on_the_sign": "yes"}, "the zinc blende phase's energy over the wurtzite phase's, in meV per formula unit": {"r²SCAN+rVV10": 24.1, "r²SCAN": 24.4, "PBEsol": 23.0, "LDA": 23.9, "HSE06": 25.0, "methods_agree_on_the_sign": "yes"}, "the wurtzite phase's gap, in eV": {"r²SCAN+rVV10": -0.3, "r²SCAN": -0.3, "PBEsol": -0.29, "LDA": -0.31, "HSE06": -0.28, "methods_agree_on_the_sign": "yes"}, "the wurtzite phase's last filled and first empty levels, in eV": {"HSE06": [0.32, 0.04]}}, "phases": {"wurtzite": {"search": "PET-MAD relaxed 51 starts, of which 51 kept this phase, and r²SCAN+rVV10 refined 2.", "r²SCAN+rVV10": {"a_A": 3.165, "c_A": 5.156, "c_over_a": 1.629, "mean_u": 0.3767, "least_and_most_buckling_of_a_column_A": [0.56, 0.79], "volume_per_cation_site_A3": 22.37, "by_element": {"Ga": {"coordination": 3.9, "bond_A": 1.938, "bader_charge_e": 1.67}, "Li": {"coordination": 3.9, "bond_A": 2.017, "bader_charge_e": 0.87}, "P": {"coordination": 4.0, "bond_A": 1.687, "bader_charge_e": 3.46}, "N": {"coordination": 3.8, "bond_A": 1.917, "bader_charge_e": -1.71}}}, "r²SCAN": {"a_A": 3.172, "c_A": 5.168}, "PBEsol": {"a_A": 3.171, "c_A": 5.169}, "LDA": {"a_A": 3.141, "c_A": 5.123}, "gap_eV": {"r²SCAN+rVV10": 2.07, "r²SCAN": 2.06, "PBEsol": 1.6, "LDA": 1.82, "HSE06": 2.98}}, "layered hexagonal (held flat)": {"r²SCAN+rVV10": {"a_A": 3.275, "c_A": 4.76, "c_over_a": 1.454, "mean_u": 0.5, "least_and_most_buckling_of_a_column_A": [0.0, 0.0], "volume_per_cation_site_A3": 22.1, "by_element": {"Ga": {"coordination": 3.6, "bond_A": 1.932, "bader_charge_e": 1.7}, "Li": {"coordination": 3.5, "bond_A": 1.986, "bader_charge_e": 0.87}, "P": {"coordination": 3.3, "bond_A": 1.647, "bader_charge_e": 3.32}, "N": {"coordination": 3.4, "bond_A": 1.903, "bader_charge_e": -1.73}}}, "r²SCAN": {"a_A": 3.274, "c_A": 4.819}, "PBEsol": {"a_A": 3.291, "c_A": 4.702}, "LDA": {"a_A": 3.262, "c_A": 4.653}, "gap_eV": {"r²SCAN+rVV10": 1.65, "r²SCAN": 1.62, "PBEsol": 1.2, "LDA": 1.44, "HSE06": 2.49}, "last_filled_and_first_empty_levels'_shifts_from_the_wurtzite_phase_eV": {"HSE06": [0.35, -0.14]}}, "rock salt": {"search": "PET-MAD relaxed 59 starts, of which 59 kept this phase, and r²SCAN+rVV10 refined 3.", "r²SCAN+rVV10": {"a_A": 4.212, "volume_per_cation_site_A3": 18.68, "by_element": {"Ga": {"coordination": 5.7, "bond_A": 2.093, "bader_charge_e": 1.75}, "P": {"coordination": 4.9, "bond_A": 1.778, "bader_charge_e": 3.22}, "Li": {"coordination": 5.8, "bond_A": 2.198, "bader_charge_e": 0.89}, "N": {"coordination": 5.4, "bond_A": 2.065, "bader_charge_e": -1.77}}}, "r²SCAN": {"a_A": 4.223}, "PBEsol": {"a_A": 4.225}, "LDA": {"a_A": 4.185}, "gap_eV": {"r²SCAN+rVV10": 1.49, "r²SCAN": 1.5, "PBEsol": 0.97, "LDA": 0.96, "HSE06": 2.26}, "last_filled_and_first_empty_levels'_shifts_from_the_wurtzite_phase_eV": {"HSE06": [-0.1, -0.83]}}, "zinc blende": {"search": "PET-MAD relaxed 51 starts, of which 51 kept this phase, and r²SCAN+rVV10 refined 2.", "r²SCAN+rVV10": {"a_A": 4.473, "volume_per_cation_site_A3": 22.38, "by_element": {"Ga": {"coordination": 3.9, "bond_A": 1.939, "bader_charge_e": 1.65}, "P": {"coordination": 4.0, "bond_A": 1.683, "bader_charge_e": 3.46}, "Li": {"coordination": 3.8, "bond_A": 1.993, "bader_charge_e": 0.87}, "N": {"coordination": 3.8, "bond_A": 1.916, "bader_charge_e": -1.7}}}, "r²SCAN": {"a_A": 4.483}, "PBEsol": {"a_A": 4.482}, "LDA": {"a_A": 4.441}, "gap_eV": {"r²SCAN+rVV10": 0.85, "r²SCAN": 0.85, "PBEsol": 0.46, "LDA": 0.65, "HSE06": 1.72}, "last_filled_and_first_empty_levels'_shifts_from_the_wurtzite_phase_eV": {"HSE06": [1.07, -0.2]}}}, "r²SCAN+rVV10_structure_of_the_wurtzite_phase": {"cell_A": [[9.495, 0.0, 0.0], [0.0, 10.964, 0.0], [0.0, 0.0, 10.313]], "fractional_positions": {"Ga": "0.0007 0.9996 0.0005; 0.1686 0.2500 0.9983; 0.9994 0.1669 0.2502; 0.1694 0.4154 0.2494; 0.0060 0.9995 0.5007; 0.1735 0.2443 0.5019; 0.0004 0.1668 0.7503; 0.1692 0.4149 0.7446; 0.0021 0.4987 0.9979; 0.1680 0.7502 0.9985; 0.0015 0.6641 0.2523; 0.1683 0.9177 0.2553; 0.9987 0.5013 0.5048; 0.1631 0.7525 0.5033; 0.9989 0.6664 0.7505; 0.1697 0.9188 0.7493; 0.3339 0.9997 0.9978; 0.5008 0.2536 0.9973; 0.3352 0.1659 0.2524; 0.4939 0.4192 0.2502; 0.4930 0.2443 0.5079; 0.3378 0.1638 0.7489; 0.3371 0.4980 0.9953; 0.5028 0.7477 0.9958; 0.3328 0.6618 0.2506; 0.5018 0.9200 0.2557; 0.4987 0.7529 0.4988; 0.3348 0.6665 0.7445; 0.4970 0.9184 0.7477; 0.6661 0.0006 0.9993; 0.8326 0.2496 0.9990; 0.6657 0.1688 0.2517; 0.8359 0.4178 0.2516; 0.6606 0.0002 0.5025; 0.8327 0.2481 0.5027; 0.6625 0.1688 0.7493; 0.8288 0.4172 0.7489; 0.6643 0.5003 0.9933; 0.8307 0.7492 0.9979; 0.8296 0.9205 0.2544; 0.6646 0.4995 0.5032; 0.8353 0.7543 0.4983; 0.6674 0.6645 0.7465; 0.8335 0.9179 0.7497", "Li": "0.3330 0.9996 0.5016; 0.5024 0.4163 0.7463", "P": "0.3305 0.5023 0.5016; 0.6664 0.6654 0.2516", "N": "0.9978 0.9976 0.1891; 0.1662 0.2503 0.1881; 0.0015 0.1697 0.4384; 0.1849 0.4297 0.4434; 0.0001 0.0004 0.6895; 0.1674 0.2494 0.6883; 0.0003 0.1668 0.9395; 0.1689 0.4177 0.9336; 0.0019 0.4994 0.1890; 0.1688 0.7484 0.1892; 0.9978 0.6647 0.4384; 0.1621 0.9104 0.4372; 0.0006 0.4991 0.6905; 0.1656 0.7491 0.6903; 0.9987 0.6669 0.9415; 0.1655 0.9155 0.9404; 0.3356 0.9972 0.1870; 0.5024 0.2548 0.1900; 0.3337 0.1731 0.4336; 0.4776 0.4322 0.4440; 0.3329 0.9986 0.6965; 0.4995 0.2470 0.6888; 0.3345 0.1672 0.9410; 0.5019 0.4184 0.9445; 0.3313 0.5007 0.1852; 0.5197 0.7363 0.1960; 0.3324 0.6486 0.4432; 0.5047 0.9107 0.4362; 0.3233 0.5060 0.6594; 0.5019 0.7484 0.6846; 0.3347 0.6657 0.9352; 0.5016 0.9133 0.9412; 0.6664 0.0014 0.1879; 0.8318 0.2533 0.1883; 0.6647 0.1695 0.4390; 0.8325 0.4163 0.4381; 0.6674 0.9992 0.6905; 0.8337 0.2500 0.6900; 0.6669 0.1662 0.9391; 0.8333 0.4177 0.9405; 0.6666 0.5202 0.1988; 0.8118 0.7391 0.1965; 0.6674 0.6655 0.4151; 0.8324 0.9198 0.4399; 0.6729 0.5049 0.6828; 0.8336 0.7512 0.6855; 0.6680 0.6665 0.9356; 0.8334 0.9151 0.9408"}}, "run_times": ["one phase's search with PET-MAD, and its r²SCAN+rVV10 relaxations in our DFT code, 6 runs (96 atoms): 106 to 349 s each on 8 vCPUs (AMD EPYC 9755, Intel Xeon).", "one route's r²SCAN+rVV10 relaxations and elastic bands in our DFT code, with starts and steps from PET-MAD (96 atoms): 1,182 s on 8 vCPUs (AMD EPYC 9755).", "r²SCAN+rVV10 single points in our DFT code, with a search for lower electronic states and Bader charges (96 atoms): 622 s on 8 vCPUs (AMD EPYC 9755).", "the phases, bands and saddle relaxed again in r²SCAN, in our DFT code, with steps from PET-MAD (96 atoms): 1,054 s on 8 vCPUs (AMD EPYC 9755).", "r²SCAN single points in our DFT code, with a search for lower electronic states (96 atoms): 152 s on 8 vCPUs (AMD EPYC 9755).", "the phases, bands and saddle relaxed again in PBEsol, in our DFT code, with steps from PET-MAD (96 atoms): 930 s on 8 vCPUs (AMD EPYC 9755).", "PBEsol single points in our DFT code, with a search for lower electronic states (96 atoms): 199 s on 8 vCPUs (AMD EPYC 9755).", "the phases, bands and saddle relaxed again in LDA, in our DFT code, with steps from PET-MAD (96 atoms): 797 s on 8 vCPUs (AMD EPYC 9755).", "LDA single points in our DFT code, with a search for lower electronic states (96 atoms): 201 s on 8 vCPUs (AMD EPYC 9755).", "HSE06 single points in our DFT code, with a search for lower electronic states (96 atoms): 59 s on one H100."]}